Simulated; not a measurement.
{"formula": "Ba2CuMgMn2F14", "space_group": "P-1", "property": "effective masses", "method": {"name": "r²SCAN+U without spin–orbit coupling or phonons, as the bare bands' conductivity masses, averaged over each edge's carriers at 300 K", "program": "The DFT code and BoltzTraP2 26.3.1"}, "notes": ["A carrier's mass is the harmonic mean over directions.", "The distance to the next band is the least at one k-point, among the states within 0.1 eV of the edge.", "A density-of-states mass is that of one band with both spins which would hold as many carriers.", "The moments are held in their order, which a real crystal may have lost at 300 K. Another order, even of nearly the same energy, can halve or double a heavy mass.", "Values are capped at 50 mₑ. A heavier mass is only rough, and the interpolation's noise can make it far too light.", "These masses can depend strongly on the U, and with the same U two codes differed by a quarter in one of our tests. Real carriers in such a crystal may hop as small polarons, which are left out.", "Coordinates of k are in the reciprocal axes of the conventional cell.", "The remaining notes are on the crystal's structure and ground state.", "r²SCAN+U can choose the wrong magnetic order, or give one to a crystal that really has none."], "caution": "Some of these results are doubtful; see the notes after them.", "structure": {"cell": {"a": 5.259, "b": 7.296, "c": 14.598, "alpha": 86.81, "beta": 89.84, "gamma": 70.61}, "sites": [["Ba", "2i", 0.2419, 0.3715, 0.3734], ["Ba", "2i", 0.3777, 0.3629, 0.8773], ["Cu", "1a", 0, 0, 0], ["Cu", "1b", 0, 0, 0.5], ["Mg", "2i", 0.0328, 0.0304, 0.7503], ["Mn", "2i", 0.3689, 0.2403, 0.1278], ["Mn", "2i", 0.3936, 0.2321, 0.6244], ["F", "2i", 0.025, 0.0813, 0.374], ["F", "2i", 0.0924, 0.2729, 0.5443], ["F", "2i", 0.0966, 0.205, 0.2089], ["F", "2i", 0.0992, 0.3007, 0.729], ["F", "2i", 0.1131, 0.8875, 0.122], ["F", "2i", 0.1497, 0.4839, 0.0908], ["F", "2i", 0.2352, 0.1438, 0.012], ["F", "2i", 0.3423, 0.7784, 0.2865], ["F", "2i", 0.3428, 0.4909, 0.5986], ["F", "2i", 0.3666, 0.7134, 0.9529], ["F", "2i", 0.3708, 0.8367, 0.4909], ["F", "2i", 0.384, 0.995, 0.8341], ["F", "2i", 0.4065, 0.9844, 0.6586], ["F", "2i", 0.4785, 0.6377, 0.7725]], "relaxed_in": "r²SCAN+U (U = 1.7 eV on Mn)", "starting_structure": "a calculated one from the Materials Project"}, "values": {"electron_mass_mₑ": 21, "electron_masses_by_direction_mₑ": {"at 28° from [101]": 12, "at 27° from [11−1]": 20, "at 16° from b": "over 50"}, "electron_density_of_states_mass_mₑ": 8.7, "effective_density_of_conduction_states_at_300_K_per_cm3": 6.5e+20, "conduction_bottom_at": "zone-boundary point k = (0, 0.5, 0)", "distance_to_the_next_conduction_band_of_its_spin_eV": 0.0, "distance_to_the_conduction_bottom_of_the_other_spin_eV": 2.05, "hole_mass_mₑ": 21, "hole_masses_by_direction_mₑ": {"along a": 7.0, "at 3° from the normal to the ac plane": "over 50", "normal to the ab plane": "over 50"}, "hole_density_of_states_mass_mₑ": 7.9, "effective_density_of_valence_states_at_300_K_per_cm3": 5.5e+20, "valence_top_at": "zone-boundary point k = (0, 0.5, 0.5)", "distance_to_the_next_valence_band_of_its_spin_eV": 0.12, "distance_to_the_valence_top_of_the_other_spin_eV": 0.93}, "ground_state": {"method": "r²SCAN+U", "program": "dft", "energy_above_hull_meV_per_atom": 26, "magnetic_order": "ferrimagnetic", "kind_of_order_is_decided_in_this_method": false}, "notes_on_the_results": {"notes": ["Electrons, whose edge lies at the zone-boundary point k = (0, 0.5, 0): 12.3 mₑ at 28° from [101], 19.5 at 27° from [11−1] and 73 at 16° from b, with a harmonic mean of 20.6. Their density-of-states mass, that of one band with both spins which would hold as many carriers as all their valleys do, is 8.73 mₑ. At the edge's own wavevector, the next band of its spin lies 0.06 eV higher. Among the states within 0.1 eV of the edge, that vertical distance falls to zero. The other spin's edge lies about 2.05 eV higher.", "The valence band comes within 0.02 eV of its top at the zone-boundary point k = (0, 0.5, 0) too.", "Holes, whose edge lies at the zone-boundary point k = (0, 0.5, 0.5): 7.05 mₑ along a, 960 at 3° from the normal to the ac plane and 61000 normal to the ab plane, with a harmonic mean of 21.0. Their band comes within 0.02 eV of that edge at the zone-boundary point k = (0, 0.5, 0), where the gap counts as direct. Their density-of-states mass, that of one band with both spins which would hold as many carriers as all their valleys do, is 7.85 mₑ. At the edge's own wavevector, the next band of its spin lies 0.12 eV lower. Among the states within 0.1 eV of the edge, that vertical distance is no smaller. The other spin's edge lies about 0.93 eV lower.", "The gap of these bands, 1.55 eV, is well under HSE06's, 3.69, but HSE06 can overstate the gaps of such compounds, so either may be the nearer.", "A check of the slopes at some points suggests that the interpolation makes the electrons about 10% too heavy.", "The remaining notes are on the crystal's structure and ground state.", "The crystal's relaxation began in space group P1 with 40 atoms in the primitive cell, and ended within 0.03 Å of the higher symmetry of space group P-1.", "The magnetic order is undecided, since the lowest states are too close to rank with confidence.", "The crystal has moments on Cu, which has no U, and in our tests on such compounds the gap in r²SCAN+U was typically a third of HSE06's."], "on_the_method": {"known_error": "We have no test on magnets or on bands as narrow as its electrons' and holes', whose masses depend strongly on the functional and the U, and whose real carriers often hop as small polarons."}}, "run_times": {"this_property": ["r²SCAN+U single point with band energies, 6 runs (40 atoms, 112 k-points, spin-polarised): from 3.9 min (bands at 68 k-points) to 7.2 min (bands at 160 k-points) on 16 vCPUs (AMD EPYC), summing to 37 min.", "BoltzTraP2, band interpolation and Boltzmann transport (40 atoms, 10 bands, 185 irreducible k-points): 3 s on 4 vCPUs (AMD EPYC).", "Together these used 9.9 vCPU-hours."]}}